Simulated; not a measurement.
{"formula": "AlVO3", "space_group": "P-1", "property": "surface energy and band edges", "of": {"face": "(0 0 1)", "termination": "V, with 3 O at 0.93 Å beneath it as cut"}, "method": {"name": "r²SCAN+U (U = 1 eV on V) on a slab, with HSE06 for the band edges that are marked so", "program": "dft", "known_error": "Magnets with a gap are untested, and on ten faces of other crystals ionisation energies were on average 0.8 eV too low in r²SCAN and 0.4 eV off in HSE06, and up to 1.7 and 1.1 too low. No slab in those tests had a U."}, "notes": ["The slab was started in the crystal's magnetic order, and no other was tried at the face.", "The band edges are the crystal's own, and leave out the face's states in the gap.", "The moments are sizes, for each element's outermost atoms, however deep those lie. Each is within a sphere whose radius is about 0.4 of its atom's shortest bond, so a change in that bond at the face changes the value by that alone.", "The cut breaks 28.9 V–O (2.04 to 2.10 Å) bonds per nm², for the two new faces together.", "The slab is bare and stoichiometric. A learned potential (PET-OMat) chose its cut and starting positions, from which r²SCAN+U relaxed it, with its middle held. A reconstruction may have been missed.", "The remaining notes are on the crystal's structure and ground state.", "The crystal's structure is within 0.1 Å of space group R-3.", "In our tests on oxides, the gap in r²SCAN with a U missed measured ones by 0.5 eV on average, and was about as often too wide as too narrow.", "r²SCAN+U can choose the wrong magnetic order, or give one to a crystal that really has none.", "With a U, an order of the d orbitals can distort a crystal far more than it really does."], "caution": "Some of these results are doubtful; see the notes after them.", "structure": {"cell": {"a": 4.886, "b": 4.891, "c": 5.285, "alpha": 90.08, "beta": 116.94, "gamma": 119.83}, "sites": [["Al", "2i", 0.1996, 0.3505, 0.05], ["V", "2i", 0.2041, 0.8486, 0.5552], ["O", "2i", 0.0057, 0.0579, 0.2398], ["O", "2i", 0.2865, 0.7311, 0.236], ["O", "2i", 0.3254, 0.5558, 0.7629]], "relaxed_in": "r²SCAN+U (U = 1 eV on V)", "starting_structure": "a calculated one from the Materials Project", "slab": {"atoms": 100, "thickness_A": 22.5, "surface_cell": {"a": 4.9, "b": 8.46, "gamma": 89.9}}}, "values": {"surface_energy_J_per_m2": 1.74, "ionisation_energy_eV": 4.36, "electron_affinity_eV": 2.99, "ionisation_energy_hse06_eV": 4.97, "electron_affinity_hse06_eV": 2.08, "gap_at_face_eV": 1.24, "filled_surface_states_above_valence_top_eV": 0.14, "tensile_surface_stress_averaged_over_directions_N_per_m": -0.8, "outer_atoms_move_out_from_slab_middle_A": {"V": -0.47}, "moment_within_spheres_of_topmost_atoms_μB": {"V": 1.3}, "their_moment_within_spheres_in_the_crystal_μB": {"V": 1.49}}, "ground_state": {"method": "r²SCAN+U", "program": "dft", "energy_above_hull_meV_per_atom": 24, "magnetic_order": "antiferromagnetic", "kind_of_order_is_decided_in_this_method": false}, "notes_on_the_results": {"notes": ["In HSE06 the crystal and the slab may have their open shells in different states, so its band edges are less sure.", "In the slab's middle, the orbitals that have a U started from the crystal's own filling. Near its faces they went on from a thinner slab's, which had started from that too. The free atoms were slightly shaken. Some or all of the outer V ions ended in another filling than the crystal's. The outer ions' other fillings weren't searched, and one may lie lower.", "The remaining notes are on the crystal's structure and ground state.", "The crystal's relaxation began in space group R-3 with 10 atoms in the primitive cell, and didn't keep that symmetry.", "Learned potentials relaxed some other structures of this formula and put them higher, and DFT didn't calculate them, so one may still be lower.", "The magnetic order is undecided, since the states that were compared may fill their orbitals differently."]}, "run_times": {"this_property": ["The learned potential PET-OMat, first guess at the structure, which DFT may not use (20 atoms): 15 s on 4 vCPUs (AMD EPYC).", "The learned potential PET-OMat, screening and relaxations of candidate slabs, 5 runs: from 49 s (at most 96 atoms, 1 face) to 5.1 min (at most 200 atoms, 6 faces) on 16 vCPUs (Intel Xeon), summing to 11 min.", "r²SCAN+U relaxation in a fixed cell, 9 runs (spin-polarised): from 24 s (20 atoms, 72 k-points, 5 steps) to 4.9 min (100 atoms, 8 k-points, cell with vacuum, 7 steps) on 16 vCPUs (AMD EPYC), summing to 23 min.", "r²SCAN+U single point, 12 runs (spin-polarised): from 9 s (20 atoms, 72 k-points) to 2.7 min (100 atoms, 15 k-points, cell with vacuum) on 16 vCPUs (AMD EPYC), summing to 11 min.", "r²SCAN+U single point with band energies, 4 runs (spin-polarised): from 9 s (20 atoms, 48 k-points, bands at 1 k-point) to 5.2 min (100 atoms, 15 k-points, bands at 29 k-points, cell with vacuum) on 16 vCPUs (AMD EPYC), summing to 13 min.", "HSE06 single point with band energies (20 atoms, 48 k-points, bands at 4 k-points, spin-polarised): 56 s on 16 vCPUs (AMD EPYC).", "HSE06 single point, 3 runs (60 atoms, spin-polarised, cell with vacuum): from 56 min (4 k-points) to 74 min (6 k-points) on 16 vCPUs (AMD EPYC), summing to 3.2 h.", "HSE06 single point, with its SCF unconverged (60 atoms, 6 k-points, spin-polarised, cell with vacuum): 5.6 min on 16 vCPUs (AMD EPYC).", "Together these used 68 vCPU-hours.", "These runs were for 3 cuts of its faces together."]}}